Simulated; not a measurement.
{"formula": "C28H22Br4O4", "space_group": "P-1", "property": "band gap", "method": {"name": "HSE06, without phonons or spin–orbit coupling, but for the values that name the coupling", "program": "dft", "known_error": ""}, "notes": ["Coordinates of k are in the reciprocal axes of the conventional cell."], "values": {"band_gap_eV": 1.32, "gap_type": "indirect", "valence_top_at": "zone-boundary point k = (0.5, 0, 0.5)", "conduction_bottom_at": "zone-boundary point k = (0.5, 0, 0)", "least_direct_gap_eV": 1.36, "least_direct_gap_at": "zone-boundary point k = (0.5, 0, 0.5)", "band_gap_with_spin_orbit_eV": 1.32}, "structure": {"cell": {"a": 7.679, "b": 8.138, "c": 10.13, "alpha": 75.14, "beta": 75.26, "gamma": 84.37}, "sites": [["C", "2i", 0.0302, 0.0128, 0.0568], ["C", "2i", 0.0596, 0.1798, 0.0674], ["C", "2i", 0.063, 0.8733, 0.1682], ["C", "2i", 0.114, 0.2077, 0.1772], ["C", "2i", 0.1197, 0.893, 0.2798], ["C", "2i", 0.1354, 0.3813, 0.1926], ["C", "2i", 0.1478, 0.7464, 0.3964], ["C", "2i", 0.149, 0.064, 0.2886], ["C", "2i", 0.3444, 0.9363, 0.711], ["C", "2i", 0.3791, 0.0987, 0.7206], ["C", "2i", 0.3826, 0.8004, 0.819], ["C", "2i", 0.4421, 0.8221, 0.9303], ["C", "2i", 0.441, 0.1225, 0.8307], ["C", "2i", 0.4706, 0.9861, 0.9405], ["H", "2i", 0.036, 0.2895, 0.9864], ["H", "2i", 0.0404, 0.7451, 0.1656], ["H", "2i", 0.0281, 0.4102, 0.279], ["H", "2i", 0.0492, 0.7554, 0.4937], ["H", "2i", 0.1323, 0.6259, 0.3728], ["H", "2i", 0.1287, 0.4767, 0.0962], ["H", "2i", 0.2629, 0.3897, 0.2192], ["H", "2i", 0.2804, 0.7468, 0.4175], ["H", "2i", 0.2579, 0.9945, 0.5335], ["H", "2i", 0.4667, 0.7098, 0.0086], ["H", "2i", 0.4668, 0.2509, 0.83], ["O", "2i", 0.202, 0.0916, 0.3874], ["O", "2i", 0.2794, 0.9003, 0.6136], ["Br", "2i", 0.3397, 0.2908, 0.5785], ["Br", "2i", 0.3499, 0.5783, 0.8048]], "relaxed_in": "r²SCAN+rVV10", "starting_structure": "a measured one from the Crystallography Open Database"}, "ground_state": {"method": "r²SCAN+rVV10", "program": "dft", "energy_above_hull_meV_per_atom": 214, "band_gap_eV": 0.9, "magnetic_order": "none"}, "notes_on_the_results": {"notes": ["Spin–orbit coupling doesn't change the gap in r²SCAN on this structure, and so is taken not to change HSE06's."]}, "run_times": {"this_property": ["HSE06 single point with band energies (58 atoms, 24 k-points, bands at 6 k-points): 52 s on 32 vCPUs (Intel Xeon).", "r²SCAN single point, 2 runs (58 atoms): 5 s (18 k-points) and 12 s (75 k-points) on 16 vCPUs (AMD EPYC).", "r²SCAN single point with band energies, 3 runs (58 atoms, 45 k-points): from 16 s (bands at 74 k-points) to 28 s (bands at 181 k-points) on 16 vCPUs (AMD EPYC), summing to 64 s.", "r²SCAN+SOC single point with band energies (58 atoms, 32 k-points, with a search for the band edges over many further k-points): 26 s on 16 vCPUs (AMD EPYC).", "Together these used 56 vCPU-minutes.", "Of these, the runs added for a study of the band edges with spin–orbit coupling (methods run: r²SCAN, r²SCAN+SOC) used 29 vCPU-minutes.", "A calculation may also rest on runs that weren't added for it."]}}